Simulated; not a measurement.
{"formula": "LuNiGa4", "space_group": "Cmcm", "property": "orbital make-up of the electronic states", "method": {"name": "r²SCAN, with Löwdin's projections of the states", "program": "our DFT code", "known_error": "In our tests on 61 crystals, our DFT code and VASP agreed within 0.05 eV on a centre and 1 point on a share nine times in ten, but another choice of orbitals often changes a share by 10 to 60% of itself, and typically moves a centre by 0.1 eV, or by 0.3 for an early metal's d and 0.7 for a metal's p."}, "notes": ["Our DFT code projects the states on free atoms' orbitals, made orthogonal by Löwdin's method, and our own script averages over energy, so counts and shares are approximate.", "A shell's centre is the mean energy of the middle 80% of its filled states, over all its element's atoms, and its marks are the means around their 10% and 90% points. Its count includes its share of the bonds, so a formally empty shell has one too.", "Energies are from the Fermi level, and states are counted down to −12 eV, or −17 for Lu 5d, Ga 4s and Ga 4p. A shell may have gaps between its marks, so its centre is a mean and needn't be a level. Weight in a distant band can pull a mark far out, and the centre too.", "Densities of states are of both spins, and are converged to about 5%, except beside narrow peaks and in dips. Those at the Fermi level are averaged over about 0.1 eV, so beside a steep edge they take in its tail.", "The rest of the states lies in shells that aren't named, such as most elements' outer s, or in no orbital, as between the atoms. Most metals' empty p shells aren't projected on, so their neighbours' counts and shares take in part of that weight.", "The d shell of Lu is wide enough to take in part of the neighbours' states, so its weight in the filled states and at the Fermi level can be too high.", "r²SCAN puts Lu's filled 4f levels too high, so their centre is too shallow.", "These states are calculated without spin–orbit coupling, which would split Lu 4f."], "structure": {"cell": {"a": 4.008, "b": 14.889, "c": 6.552}, "sites": [["Lu", "4c", 0, 0.378, 0.25], ["Ni", "4c", 0, 0.7249, 0.25], ["Ga", "4a", 0, 0, 0], ["Ga", "4c", 0, 0.5687, 0.25], ["Ga", "8f", 0, 0.1843, 0.0513]], "relaxed_in": "r²SCAN", "starting_structure": "a calculated one from the Materials Project"}, "values": {"filled_shells": {"Lu 5d": {"electrons_per_atom": 2.3, "centre_eV": -3.2, "lower_mark_eV": -7.9, "upper_mark_eV": -0.6}, "Lu 4f": {"electrons_per_atom": 14.0, "centre_eV": -5.36, "lower_mark_eV": -5.4, "upper_mark_eV": -5.3}, "Ni 3d": {"electrons_per_atom": 8.9, "centre_eV": -2.49, "lower_mark_eV": -3.8, "upper_mark_eV": -1.4}, "Ga 4s": {"electrons_per_atom": 1.0, "centre_eV": -6.79, "lower_mark_eV": -10.5, "upper_mark_eV": -2.4}, "Ga 4p": {"electrons_per_atom": 2.1, "centre_eV": -4.0, "lower_mark_eV": -8.8, "upper_mark_eV": -1.0}}, "states_at_the_fermi_level_per_eV_per_atom": 0.27, "mean_states_per_eV_per_atom_in_ranges_from_the_fermi_level": {"−1.5 to 0 eV": 0.38, "−0.3 to 0 eV": 0.28, "0 to 0.3 eV": 0.22, "0 to 1.5 eV": 0.32}, "shares_at_the_fermi_level_percent": {"Ga 4p": 43, "Lu 5d": 24, "Ni 3d": 17, "Ga 4s": 11, "the rest": 4}, "states_at_the_fermi_level_per_eV_per_atom_of_its_element": {"Lu 5d": 0.4, "Lu 4f": 0.002, "Ni 3d": 0.28, "Ga 4s": 0.046, "Ga 4p": 0.18}}, "ground_state": {"method": "r²SCAN", "program": "our DFT code", "energy_above_hull_meV_per_atom": 0, "magnetic_order": "none"}, "notes_on_the_results": {"notes": ["Within 1.5 eV of the Fermi level the density of states, per eV and atom and averaged over about 0.1 eV, is highest (0.68) at the lower end of that range. Within 1.5 eV of the Fermi level it is lowest (0.21) at +0.20 eV."]}, "run_times": {"this_property": ["Our DFT code, r²SCAN single point with density of states (12 atoms, 486 k-points, 2,890-point k-mesh for the density of states): 65 s on 16 vCPUs (AMD EPYC)."]}}